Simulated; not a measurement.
{"formula": "BiPO4", "space_group": "P2_1/m", "property": "point defect", "of": {"defect": "Bi vacancy"}, "method": {"name": "r²SCAN supercell at one k-point, searched from several starting structures in PBEsol, corrected for its size, and set against HSE06's band edges", "program": "VASP 6.6.1, with our DFT code for the band edges and the permittivity, and pydefect 0.10.1 for the correction", "known_error": "This sort of defect wasn't checked systematically, but donors' levels deeper than 0.1 eV were 0.4 eV from measured ones on average, and anion vacancies' 0.6 eV, and localised holes were up to 0.8 eV too deep; formation energies were 0.5 eV off for Schottky and Frenkel pairs, nearly all in halides, and a like calculation of neutral oxygen vacancies was 0.8 eV off."}, "notes": ["Charges from +1 to −3 were calculated, in a supercell of 48 atoms whose images lie 9.5 Å apart. There, at one mean-value k-point, away from Γ, VASP relaxed 42 defect structures with PBEsol, and then, with r²SCAN, the best at each charge that the defect held. A relaxation stops, often at its first step in the second functional, once it is predicted to gain under 4 meV more in the first or 8 meV in the second, and that gain is counted. One that runs out of steps may have up to 50 meV left. The size correction (after Kumagai and Oba) uses a static permittivity of 9 to 33 by axis.", "The remaining notes are on the crystal's structure and ground state.", "With spin–orbit coupling a gap in r²SCAN is usually too narrow, so it needn't be nearer the real one than the gap without."], "caution": "Some of these results are doubtful; see the notes after them.", "structure": {"cell": {"a": 4.729, "b": 7.105, "c": 4.883, "beta": 96.7}, "sites": [["Bi", "2e", 0.1627, 0.25, 0.1398], ["P", "2e", 0.6933, 0.25, 0.6259], ["O", "2e", 0.3675, 0.25, 0.605], ["O", "2e", 0.7639, 0.25, 0.324], ["O", "4f", 0.1741, 0.5801, 0.2094]], "relaxed_in": "r²SCAN", "starting_structure": "a calculated one from the Materials Project"}, "values": {"host_band_gap_eV": 5.29, "stable_charges": [1, -2, -3], "transition_levels": [{"charges": "+1/-2", "above_valence_band_eV": null, "below_conduction_band_eV": null}, {"charges": "-2/-3", "above_valence_band_eV": 2.13, "below_conduction_band_eV": 3.16, "kind": "hole localised at the defect"}], "formation_energy_with_fermi_level_at_valence_band_top_eV": {"+1": 5.08, "0": 6.11, "-1": 6.87, "-2": 7.53, "-3": 9.66}, "formation_energy_with_fermi_level_in_mid_gap_eV": 1.72, "growth_for_these_energies": {"favours_the_defect": "most", "chemical_potentials_from_elements_at_0_K_eV": {"Bi": -2.98}, "in_equilibrium_with": ["O₂ gas at 1000 K and 1 bar", "solid Bi₂P₄O₁₃ from the Materials Project"]}, "opposite_growth": {"chemical_potentials_from_elements_at_0_K_eV": {"Bi": 0.0}, "in_equilibrium_with": ["elemental Bi"], "adds_to_formation_energy_eV": 2.98}, "unpaired_electrons": {"+1": 2, "-2": 1, "-3": 0}, "capture_of_a_carrier": {"charge_before": -2, "captures": "electron", "zero_phonon_line_eV": 3.16, "relaxation_energy_eV": 1.36, "mean_phonon_energy_meV": 68, "huang_rhys_factor": 19.9, "classical_barrier_to_nonradiative_capture_eV": 0.6, "emission_peak_if_radiative_eV": 1.8, "emission_width_at_300_K_eV": 0.77}}, "ground_state": {"method": "r²SCAN", "program": "our DFT code", "energy_above_hull_meV_per_atom": 0, "magnetic_order": "none"}, "notes_on_the_results": {"notes": ["Aligned by the mean electrostatic potential, HSE06's valence-band top lies 0.56 eV below r²SCAN's, and its conduction-band bottom 0.22 eV above r²SCAN's, whose gap is 4.51 eV with the supercell's settings. These values leave out spin–orbit coupling, which narrows the ground state's gap by 0.65 eV. Unless it is said below, a deep level stays put while those edges move, so its depth changes by that edge's shift.", "The level (+1/−2) isn't settled, since if the localised hole comes out too deep, it comes out too near the valence band. The crossing (+1/−3) doesn't depend on that, and lies 1.15 eV above the valence-band top. At the level (−2/−3) the hole is localised on a pair of O that were 2.53 Å apart. Its energy is taken from the orbital that it empties, in the distorted cell with that orbital filled, since r²SCAN would spread it out, and moves with the valence-band top from r²SCAN to HSE06.", "At a charge of −3, its 6 nearest O (at first 2.18 to 2.50 Å away) move by up to 0.4 Å outwards. At a charge of +1, with two unpaired electrons and 96% of the atoms' spin on two O, one O atom nearby moves 1.5 Å towards the site, and then has 1 O at 1.22 Å, while one other O atom moves 0.8 Å towards the site. At a charge of −2 the defect has the localised hole. It is shared by two O, which close from 2.53 to 2.31 Å and hold 61% and 30% of its orbital.", "At a charge of −1 it or the atoms near it can rearrange, but the best such structure that was found misses being stable by 0.16 eV where it comes nearest: one O atom nearby moves 1.8 Å towards the site, and then has 1 P at 1.48 Å, while one other O atom moves 1.8 Å, and two O have formed a bond of 1.48 Å.", "At a charge of −2 the defect can capture an electron from the conduction-band bottom, which frees 3.16 eV. The atoms then move, by 4.4 amu^½ Å in mass-weighted distance, and give 1.36 eV to phonons, so the emission peaks at 1.80 eV. Of that relaxation, 0.38 eV is the correction for the cell's size, mostly for the ions' polarisation beyond it. The motion and its forces are only those within the cell. By the forces that set off that motion, the phonons' mean energy is 68 meV, and so the Huang–Rhys factor is 20. That makes the band 0.72 eV wide at half its height in the cold, and 0.77 eV at 300 K. The two states' parabolas cross 0.60 eV up, which is the classical barrier to capture without light. Any error in HSE06's gap passes into these energies. Stiff modes rule the phonons' mean energy, so the Huang–Rhys factor is a lower bound. The electron is taken from its band's edge, though by this method it first traps itself in this crystal, by 0.85 eV, which would lower the zero-phonon line by as much. In our tests in GaN, this method's emission peaks were 0.15 to 0.9 eV too low.", "At a charge of +1 and −1 at least one starting structure didn't settle, or rearranged the whole cell, and is left out. At a charge of −1 or above, the vacancy's holes can bond the anions around it in many ways. So further starting structures brought those anions together, or moved one towards the empty site. The most promising new structures, if any, were also relaxed in r²SCAN, and count where it finds them clearly lower. A still lower one isn't ruled out.", "By this method a hole also traps itself in the perfect crystal, by 0.55 eV, so no more than the rest of its depth binds it to the defect.", "These numbers aren't settled, and are only for information. Counted from the valence-band top, the runs put the level (+1/−2) at 0.82 eV.", "O₂ is taken as no richer than at 1000 K and 1 bar, and all else is at 0 K. With the Fermi level less than 2.07 eV below the conduction-band bottom its energy is below zero, so it would form until it had pushed the Fermi level back.", "The size correction reaches 3.2 eV, so the energy at a charge of −3 is less sure. Each charge's spin was chosen at a k-point that splits degenerate levels, and in PBEsol unless another came close there, so a higher one may be the true one. Only the nearest neighbours are listed, so longer bonds may be left out. In such a compound of Bi, HSE06's gap may be too wide as well as too narrow, and the levels' depths err with it. The edges' error also passes into the formation energies of charged states, and of those with a shallow or localised carrier.", "The remaining notes are on the crystal's structure and ground state.", "The crystal's relaxation moved far from the starting structure.", "Without spin–orbit coupling, a wide gap in r²SCAN of an oxide of Bi is typically within about 10% of the measured edge of absorption."]}, "run_times": {"this_property": ["Our DFT code, r²SCAN single point (12 atoms, 60 k-points): 10 s on 4 vCPUs (Intel Xeon).", "Our DFT code, HSE06 single point with band energies (12 atoms, 45 k-points, bands at 8 k-points): 61 s on 16 vCPUs (AMD EPYC).", "Our DFT code, r²SCAN single point with band energies (12 atoms, 108 k-points, bands at 4 k-points): 9 s on 4 vCPUs (AMD EPYC).", "Our DFT code, r²SCAN DFPT Γ-point phonons, permittivity and Born charges with their ground state (12 atoms, 60 k-points, further k-points of its own for the field's response): 26 s on 16 vCPUs (AMD EPYC).", "pydefect, finite-size charge corrections, 52 runs: 2 to 3 s each on 4 vCPUs, summing to 1.9 min.", "Its runs, timed or not, include those on the perfect crystal, and any on an element, but not those behind its hull of competing phases."]}}